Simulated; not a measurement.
{"property": "hyperfine couplings of a paramagnetic defect, as ESR and ENDOR would see them", "host": "monoclinic HfO₂", "formula": "HfO2", "defect": "Fe on a site of Hf", "symbol": "Fe_Hf", "charge": 0, "spin_S": "2", "method": "Every coupling is calculated by DFT, and not measured, in the plane-wave PAW program VASP 6.6.1 (a patched build), with the tensors as in Szász, Hornos, Marsman and Gali (Phys. Rev. B 88, 075202). Each is under its method's name: the screened hybrid HSE06; DD-PBE0, an unscreened hybrid with a share of 1/ε∞ = 0.22 of exact exchange (with ε∞ from r²SCAN in our DFT code); the meta-GGA r²SCAN; or the GGA PBEsol. With less exact exchange a trapped carrier tends to spread further. The cell has 144 sites, on r²SCAN's lattice from our DFT code, with the Γ point alone, a cutoff of 400 eV and the PAW files Fe_pv, Hf_sv and O. The starting structure and the spin came from an earlier search over sites, shapes and spins, in r²SCAN and HSE06 in our DFT code. HSE06 relaxed it at that spin, aiming at forces under 0.05 eV/Å. Each method was then made self-consistent at that one structure and spin, from HSE06's orbitals. The contact term includes VASP's perturbative term for the core's polarisation at Fe and O, which VASP finds with a GGA's potential in every method. It leaves out the frozen core's polarisation at Hf. No quadrupole coupling is given for Hf, as the field gradient there depends too much on the PAW file or on spin–orbit coupling. No zero-field splitting is given, since this method can't give one for spins on heavier atoms or on separate anions. The calculation is scalar-relativistic, with no spin–orbit coupling, and so has no g shift and no orbital term. It has no vibrations either. Nuclear spins, moments and abundances are from EasySpin's table, after Stone (IAEA INDC(NDS)-0658 and 0650).", "lab_check": "For transition-metal guests' own nuclei, the method missed its check against 28 measured couplings: HSE06's median error in a coupling's size was 39%, with 8 within 30%. DD-PBE0's was 39%, r²SCAN's 51% and PBEsol's 48%. Even the 16 d³ and d⁵ ions of V to Fe, which have little orbital moment, were all too small in size in HSE06, by 30 to 57%. The 5 d⁷ and d⁸ ions of Co, Ni and Cu, whose orbital term is left out, were all too large, by 15 to 216%. For nuclei other than transition-metal guests' own, the method passed its check against 73 measured couplings of 45 centres: HSE06's median error in a coupling's size was 7%, with 65 within 30%. DD-PBE0's was 7%, r²SCAN's 10% and PBEsol's 19%. HSE06's median error in 16 measured quadrupole couplings' sizes was 8%, and 58 of 71 centres had the point group of their source's model. Signs weren't checked, and many of the measured values were read from abstracts or from others' tables. Another 8 measured centres have no finished calculation.", "known_error": "In tests in HSE06 on a few centres, the largest coupling of the atom with the most spin changed by up to 7% in a cell twice as large (5 centres, in SiC, AlN, Si₃N₄ and HfO₂), by up to 3% with a higher cutoff and finer grids (9 centres), and by under 1% when relaxed further (10). In the first two of those tests, weaker couplings changed by up to 11% and 6%. All of those were at the Γ point. For five more centres in smaller cells of InGaZnO₄, In₂O₃ and ZnO, three of them at a mean-value point, the higher cutoff and finer grids changed none by over 4%. In narrower gaps the spin reaches further, and the errors are larger: for Se⁺ in Si, in PBEsol, 512 sites on a mesh changed the nearest Si's coupling by about 20%, and a weaker one by over a factor of two. Each PAW file was tested on a few small radicals or free ions, against all-electron X2C in PySCF in the same functional, with the coupling's operator by our own code. Each isotope below has VASP's error in a for the worst test with s-like spin, and for the worst with pure p or d spin, whose a comes from polarisation alone, where there was such a test. Those errors are percentages of the all-electron HSE06 value, and a positive one lies on the side away from zero. With p or d spin, much of r²SCAN's and PBEsol's difference from HSE06 in a is this error in the core's treatment, so b and the atoms' spins compare the functionals more fairly. The field gradients weren't tested in that way. Quadrupole couplings of B, Zn, Ga, Ge and In may be somewhat off. Searching 47 defects again, with three times the random moves, found a state that was over 0.1 eV lower at 5 of their 154 stable charges (3%), all in oxides.", "definitions": "Couplings are for H = S·A·I, with the state's whole spin S, and include the sign of the isotope's magnetic moment. The isotropic part a is the contact term. The axial part b is half of the dipolar principal value of largest size, so an axial tensor has a + 2b along its axis and a − b across it. At g = 2, 28.0 MHz splits a line by 1 mT. Vzz is the electric field gradient's principal value of largest size, and η is |Vxx − Vyy|/|Vzz|. In the methods other than HSE06, b and Vzz are from the principal values whose axes lie nearest to HSE06's. An atom's spin is the net spin, in electrons, of all the space that is nearer to it than to any other atom, so a vacancy's is shared among its neighbours. The parts by angular momentum are those within its PAW sphere, which misses much of a diffuse orbital and can take in some of a neighbour's. Places are in Å from the defect's middle. They and the axes are in the Cartesian frame of the primitive cell below. A small v is a vacancy.", "notes": ["Another state, with S = 3, was relaxed too, and in HSE06 lies 0.05 eV below this one, which is too close to tell which is the ground state.", "Spin lies in the d shell of Fe. Except in high-spin d⁵ and octahedral d³, the missing orbital term can change its couplings by up to a factor of three, or even their sign."], "structure_in_HSE06": {"in_words": "One Fe lies on a 7-fold site of Hf, with 6 O at 1.82 to 2.26 Å.", "atoms_as_element_x_y_z_spin": ["Fe 0.00 0.00 0.00 3.78", "O 1.52 1.00 0.12 0.05", "O 0.60 -0.67 1.66 -0.06", "O 0.97 -1.52 -0.90 0.16", "O -1.57 -1.08 0.69 -0.03", "O -0.77 1.23 -1.46 0.00", "O -1.25 1.54 1.08 0.06", "O -1.40 -1.27 -2.00 0.01"]}, "spin_on_all_atoms_by_element": {"HSE06": {"Fe": 3.78, "Hf": 0.03, "O": 0.19}, "DD-PBE0": {"Fe": 3.72, "Hf": 0.03, "O": 0.25}, "r²SCAN": {"Fe": 3.55, "Hf": 0.04, "O": 0.42}, "PBEsol": {"Fe": 3.29, "Hf": 0.05, "O": 0.65}}, "isotopes": {"⁵⁷Fe": {"I": "1/2", "γ/2π_MHz/T": 1.379, "natural_abundance_percent": 2.119, "tests_on_radicals": {"with pure d spin": {"all_electron_a_in_HSE06_MHz": -40.0, "VASP's_error_percent": {"HSE06": -3, "r²SCAN": 23, "PBEsol": 2}}}}, "¹⁷O": {"I": "5/2", "γ/2π_MHz/T": -5.774, "Q_barn": -0.0256, "natural_abundance_percent": 0.038, "tests_on_radicals": {"with s-like spin": {"all_electron_a_in_HSE06_MHz": -275, "VASP's_error_percent": {"HSE06": 3, "r²SCAN": 15, "PBEsol": 6}}, "with pure p spin": {"all_electron_a_in_HSE06_MHz": -58.8, "VASP's_error_percent": {"HSE06": 5, "r²SCAN": 69, "PBEsol": 19}}, "VASP's_error_in_b_in_HSE06_percent": 2}}, "¹⁷⁷Hf": {"I": "7/2", "γ/2π_MHz/T": 1.728, "Q_barn": 3.37, "natural_abundance_percent": 18.6, "tests_on_radicals": {"with pure d spin": "none", "with s-like spin": {"all_electron_a_in_HSE06_MHz": 511, "VASP's_error_percent": {"HSE06": 10, "r²SCAN": 10, "PBEsol": 12}}, "VASP's_error_in_b_in_HSE06_percent": -7}}}, "about_the_shells": "No symmetry was imposed on the runs. The approximate point group has those of the crystal's operations that keep the nearby atoms within 0.07 Å (0.2 Å in a flexible network, if its bonds match), and the main spins and their couplings within 15%, in HSE06 or on a mesh if one was run. Spins and tensors are averaged over it, since the supercell and its k-point often have less symmetry than the defect. Where they split like nuclei by more than that, the group found is too low. A shell is the nuclei of one element that lie about as far from the defect's middle and whose principal values match within about 5% of the largest, by symmetry or by chance. Its values are their mean, and its place, neighbours and axis are those of one of them. Only the defect's own atoms, those with the most spin and the most strongly coupled are given, and none that lies nearly as close to the defect's image in the next cell. The values are for one frozen structure, whose spin can be gathered on fewer atoms than ESR finds. A real centre that hops or tunnels between like distortions shows their average, and one on another of the host's sites may differ.", "approximate_point_group": "C1", "shells": [{"nucleus": "⁵⁷Fe", "count": 1, "role": "the defect's own and the one with the most spin in HSE06", "place_Å": "0.00 0.00 0.00", "neighbours": "6 O at 1.82 to 2.26 Å", "spin_on_each_atom": {"HSE06": 3.777, "DD-PBE0": 3.717, "r²SCAN": 3.546, "PBEsol": 3.294}, "spin_in_its_sphere_in_HSE06": {"s": 0.02, "p": 0.033, "d": 3.686}, "isotropic_a_MHz": {"HSE06": -16.5, "DD-PBE0": -16.4, "r²SCAN": -13.5, "PBEsol": -13.9}, "core's_part_of_a_in_HSE06_MHz": -32.6, "axial_b_MHz": {"HSE06": 2.72, "DD-PBE0": 2.85, "r²SCAN": 3.05, "PBEsol": 3.44}, "principal_values_in_HSE06_MHz": [-19.9, -18.6, -11.1], "axis_of_b_in_HSE06": "-0.42 0.70 0.58"}, {"nucleus": "¹⁷O", "count": 1, "place_Å": "0.97 -1.52 -0.90", "from_the_nearest_atom_with_the_most_spin_Å": 2.02, "neighbours": "1 Fe at 2.02 Å and 2 Hf at 2.06 to 2.12 Å", "spin_on_each_atom": {"HSE06": 0.161, "DD-PBE0": 0.166, "r²SCAN": 0.182, "PBEsol": 0.198}, "spin_in_its_sphere_in_HSE06": {"s": 0.01, "p": 0.131}, "isotropic_a_MHz": {"HSE06": -19.5, "DD-PBE0": -19.4, "r²SCAN": -22.0, "PBEsol": -18.2}, "core's_part_of_a_in_HSE06_MHz": 5.29, "axial_b_MHz": {"HSE06": -4.04, "DD-PBE0": -4.03, "r²SCAN": -3.96, "PBEsol": -3.36}, "principal_values_in_HSE06_MHz": [-27.6, -16.9, -14.1], "axis_of_b_in_HSE06": "-0.46 0.73 0.50", "quadrupole_coupling_eQVzz/h_MHz": {"HSE06": -2.69, "DD-PBE0": -2.68, "r²SCAN": -2.52, "PBEsol": -2.34}, "η_in_HSE06": 0.36}, {"nucleus": "¹⁷O", "count": 1, "place_Å": "-1.25 1.54 1.08", "from_the_nearest_atom_with_the_most_spin_Å": 2.26, "neighbours": "3 Hf at 2.09 to 2.19 Å and 1 Fe at 2.26 Å", "spin_on_each_atom": {"HSE06": 0.061, "DD-PBE0": 0.063, "r²SCAN": 0.067, "PBEsol": 0.072}, "spin_in_its_sphere_in_HSE06": {"s": 0.005, "p": 0.05}, "isotropic_a_MHz": {"HSE06": -10.7, "DD-PBE0": -10.7, "r²SCAN": -11.8, "PBEsol": -10.8}, "core's_part_of_a_in_HSE06_MHz": 1.97, "axial_b_MHz": {"HSE06": -3.04, "DD-PBE0": -3.07, "r²SCAN": -3.16, "PBEsol": -3.05}, "principal_values_in_HSE06_MHz": [-16.8, -7.83, -7.51], "axis_of_b_in_HSE06": "-0.55 0.69 0.46", "quadrupole_coupling_eQVzz/h_MHz": {"HSE06": -1.26, "DD-PBE0": -1.29, "r²SCAN": -1.36, "PBEsol": -1.41}, "η_in_HSE06": 0.26}, {"nucleus": "¹⁷O", "count": 1, "place_Å": "1.52 1.00 0.12", "from_the_nearest_atom_with_the_most_spin_Å": 1.82, "neighbours": "1 Fe at 1.82 Å and 2 Hf at 2.13 to 2.17 Å", "spin_on_each_atom": {"HSE06": 0.05, "DD-PBE0": 0.064, "r²SCAN": 0.1, "PBEsol": 0.152}, "spin_in_its_sphere_in_HSE06": {"s": 0.003, "p": 0.031}, "isotropic_a_MHz": {"HSE06": -6.59, "DD-PBE0": -6.27, "r²SCAN": -7.6, "PBEsol": -4.21}, "core's_part_of_a_in_HSE06_MHz": 1.58, "axial_b_MHz": {"HSE06": 4.32, "DD-PBE0": 4.2, "r²SCAN": 3.82, "PBEsol": 3.72}, "principal_values_in_HSE06_MHz": [-13.2, -8.59, 2.05], "axis_of_b_in_HSE06": "0.82 0.54 0.17", "quadrupole_coupling_eQVzz/h_MHz": {"HSE06": -6.15, "DD-PBE0": -5.98, "r²SCAN": -5.32, "PBEsol": -4.54}, "η_in_HSE06": 0.14}, {"nucleus": "¹⁷O", "count": 1, "place_Å": "0.60 -0.67 1.66", "from_the_nearest_atom_with_the_most_spin_Å": 1.89, "neighbours": "1 Fe at 1.89 Å and 2 Hf at 2.08 to 2.09 Å", "spin_on_each_atom": {"HSE06": -0.062, "DD-PBE0": -0.043, "r²SCAN": 0.013, "PBEsol": 0.058}, "spin_in_its_sphere_in_HSE06": {"s": 0.001, "p": -0.062}, "isotropic_a_MHz": {"HSE06": -4.53, "DD-PBE0": -4.58, "r²SCAN": -5.65, "PBEsol": -4.53}, "core's_part_of_a_in_HSE06_MHz": -2.31, "axial_b_MHz": {"HSE06": 4.84, "DD-PBE0": 4.28, "r²SCAN": 2.66, "PBEsol": 1.94}, "principal_values_in_HSE06_MHz": [-11.6, -7.18, 5.15], "axis_of_b_in_HSE06": "0.29 -0.25 0.93", "quadrupole_coupling_eQVzz/h_MHz": {"HSE06": -6.58, "DD-PBE0": -6.34, "r²SCAN": -5.4, "PBEsol": -4.73}, "η_in_HSE06": 0.27}, {"nucleus": "¹⁷O", "count": 1, "place_Å": "-0.77 1.23 -1.46", "from_the_nearest_atom_with_the_most_spin_Å": 2.06, "neighbours": "1 Fe at 2.06 Å and 3 Hf at 2.17 to 2.42 Å", "spin_on_each_atom": {"HSE06": 0.002, "DD-PBE0": 0.007, "r²SCAN": 0.021, "PBEsol": 0.049}, "spin_in_its_sphere_in_HSE06": {"s": 0.002, "p": -0.005}, "isotropic_a_MHz": {"HSE06": -4.98, "DD-PBE0": -4.88, "r²SCAN": -5.63, "PBEsol": -4.43}, "core's_part_of_a_in_HSE06_MHz": -0.14, "axial_b_MHz": {"HSE06": 1.48, "DD-PBE0": 1.43, "r²SCAN": 1.34, "PBEsol": 1.23}, "principal_values_in_HSE06_MHz": [-7.18, -5.75, -2.02], "axis_of_b_in_HSE06": "0.65 -0.62 0.45", "quadrupole_coupling_eQVzz/h_MHz": {"HSE06": -4.08, "DD-PBE0": -4.06, "r²SCAN": -3.86, "PBEsol": -3.46}, "η_in_HSE06": 0.16}, {"nucleus": "¹⁷O", "count": 1, "place_Å": "-1.57 -1.08 0.69", "from_the_nearest_atom_with_the_most_spin_Å": 2.03, "neighbours": "1 Fe at 2.03 Å and 3 Hf at 2.18 to 2.30 Å", "spin_on_each_atom": {"HSE06": -0.03, "DD-PBE0": -0.023, "r²SCAN": -0.004, "PBEsol": 0.022}, "spin_in_its_sphere_in_HSE06": {"s": 0.001, "p": -0.032}, "isotropic_a_MHz": {"HSE06": -3.51, "DD-PBE0": -3.5, "r²SCAN": -4.03, "PBEsol": -3.26}, "core's_part_of_a_in_HSE06_MHz": -1.23, "axial_b_MHz": {"HSE06": 1.98, "DD-PBE0": 1.79, "r²SCAN": 1.35, "PBEsol": 1.11}, "principal_values_in_HSE06_MHz": [-6.14, -4.84, 0.46], "axis_of_b_in_HSE06": "0.87 0.33 -0.38", "quadrupole_coupling_eQVzz/h_MHz": {"HSE06": -4.15, "DD-PBE0": -4.13, "r²SCAN": -3.98, "PBEsol": -3.63}, "η_in_HSE06": 0.19}, {"nucleus": "¹⁷⁷Hf", "count": 1, "place_Å": "2.37 0.39 2.01", "from_the_nearest_atom_with_the_most_spin_Å": 3.13, "neighbours": "7 O at 2.04 to 2.23 Å", "spin_on_each_atom": {"HSE06": 0.002, "DD-PBE0": 0.002, "r²SCAN": 0.002, "PBEsol": 0.004}, "isotropic_a_MHz": {"HSE06": 5.08, "DD-PBE0": 5.11, "r²SCAN": 4.77, "PBEsol": 5.2}, "axial_b_MHz": {"HSE06": 0.5, "DD-PBE0": 0.51, "r²SCAN": 0.51, "PBEsol": 0.62}, "principal_values_in_HSE06_MHz": [6.09, 4.91, 4.25], "axis_of_b_in_HSE06": "0.73 0.06 0.68"}], "agreement_between_methods": {"about": "Each is against HSE06. The overlap is 1 − Σ|s − s′|/Σ(|s| + |s′|) over all atoms, and is 1 where their spins are the same. The counts and the mean are over the shells above that have a principal value of 5 MHz or more in HSE06, and the mean is of the changes' sizes, in the principal value whose axis lies nearest to that of HSE06's largest. DD-PBE0 has nearly HSE06's share of exact exchange in this host, so their agreement is little test.", "DD-PBE0": {"overlap_of_the_atoms'_spins": 0.99, "shells_with_the_same_sign_of_a": "8 of 8", "same_strongest_shell": true, "mean_change_in_the_largest_principal_value_percent": 2}, "r²SCAN": {"overlap_of_the_atoms'_spins": 0.94, "shells_with_the_same_sign_of_a": "8 of 8", "same_strongest_shell": true, "mean_change_in_the_largest_principal_value_percent": 7}, "PBEsol": {"overlap_of_the_atoms'_spins": 0.88, "shells_with_the_same_sign_of_a": "8 of 8", "same_strongest_shell": true, "mean_change_in_the_largest_principal_value_percent": 11}}, "host_crystal": {"space_group": "P2_1/c", "primitive_cell_Å": ["5.1136 0.0000 -0.0068", "0.0000 5.1816 0.0000", "-0.8647 0.0000 5.2237"], "supercell_matrix": [[-1, 2, -1], [1, 2, 1], [2, -1, -1]], "nearest_image_Å": 12.4}, "run_times": ["a rough start in PBEsol or PBEsol+U, an HSE06 relaxation, and the couplings in HSE06 and then in the three other methods, in VASP (144 atoms): 17,027 s on 16 vCPUs (AMD EPYC).", "a rough start in PBEsol or PBEsol+U and an HSE06 relaxation of the other state, in VASP (144 atoms): 2,300 s on 16 vCPUs (Intel Xeon)."]}